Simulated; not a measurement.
{"formula": "CuTiSn2S5", "space_group": "Cmc2_1", "property": "surface energy and work function", "of": {"face": "(0 2 1)", "terminations": ["S, with Sn at 0.25 Å beneath it as cut", "S, with S at 0.33 Å and S at 0.58 Å beneath it as cut"]}, "method": {"name": "r²SCAN+rVV10 on a slab", "program": "dft", "known_error": "In our r²SCAN tests, work functions were 0.2 eV too low on average and up to 0.7 (37 faces of 16 crystals), and five elements' mean surface energies within 21% of measurement; compounds' are untested."}, "notes": ["The surface stress is rough: in our test on one face of a metal, it went from 0.8 to 1.9 N/m with the mesh and the thickness.", "The cut breaks 5.6 Sn–S (2.62 to 2.68 Å) and 1.9 Ti–S (2.55 Å) bonds per nm², besides 1.9 Sn–S (3.20 Å) contacts, for the two new faces together.", "The slab's two sides differ, so its energy and stress are their means, and any pair of numbers is in the order of the terminations.", "The slab is bare and stoichiometric. A learned potential (PET-OMat) chose its cut and starting positions, from which r²SCAN+rVV10 relaxed it, with its middle held. A reconstruction may have been missed, and no other thickness was tried.", "The values leave out spin–orbit coupling."], "caution": "The crystal's structure or ground state is in some doubt; see the notes after the results.", "values": {"mean_surface_energy_J_per_m2": 0.42, "work_function_eV": [4.55, 5.64], "mean_tensile_surface_stress_averaged_over_directions_N_per_m": 0.9, "outer_atoms_move_out_from_slab_middle_A": [{"S": 0.03}, {"S": 0.14}]}, "structure": {"cell": {"a": 3.623, "b": 16.453, "c": 12.204}, "sites": [["Cu", "4a", 0, 0.0812, 0], ["Ti", "4a", 0, 0.2918, 0.4323], ["Sn", "4a", 0, 0.3841, 0.795], ["Sn", "4a", 0, 0.3983, 0.17], ["S", "4a", 0, 0.0181, 0.1652], ["S", "4a", 0, 0.1372, 0.4399], ["S", "4a", 0, 0.2116, 0.06], ["S", "4a", 0, 0.225, 0.7873], ["S", "4a", 0, 0.4345, 0.3901]], "relaxed_in": "r²SCAN+rVV10", "starting_structure": "a calculated one from the Alexandria database", "slab": {"atoms": 36, "thickness_A": 13.6, "surface_cell": {"a": 3.62, "b": 14.83, "gamma": 83.0}}}, "ground_state": {"method": "r²SCAN+rVV10", "program": "dft", "energy_above_hull_meV_per_atom": 79, "magnetic_order": "none"}, "notes_on_the_results": {"notes": ["Another cut of this face gives 0.38 J/m², as the mean of its two sides.", "The remaining notes are on the crystal's structure and ground state.", "The crystal's relaxation moved far from the starting structure.", "The crystal's strongest bonds, judged by their lengths, formed layers before its relaxation, and now form a three-dimensional network."]}, "run_times": {"this_property": ["The learned potential PET-OMat, first guess at the structure, which DFT may not use (18 atoms): 9 s on 4 vCPUs (AMD EPYC).", "The learned potential PET-OMat, screening and relaxations of candidate slabs, 4 runs: from 45 s (at most 112 atoms, 1 face) to 7.1 min (at most 112 atoms, 14 faces) on 16 vCPUs (AMD EPYC), summing to 11 min.", "r²SCAN+rVV10 relaxation in a fixed cell, 6 runs (cell with vacuum): from 54 s (18 atoms, 50 k-points, 8 steps) to 4.5 min (36 atoms, 30 k-points, 12 steps) on 16 vCPUs (Intel Xeon), summing to 12 min.", "r²SCAN+rVV10 single point, 9 runs: from 59 s (18 atoms, 105 k-points, cell with vacuum) to 2.3 min (18 atoms, 630 k-points) on 16 vCPUs (Intel Xeon), summing to 15 min.", "Together these used 10 vCPU-hours.", "These runs were for 6 cuts of its faces together."]}}